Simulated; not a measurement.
{"series": "The ions of RhCp(C2H4)ₙ, in the gas", "what_changes": "the number of C2H4 ligands, n", "about": "These values are gathered from the members' own records, and the series may have further members that aren't given here. A pair of members is compared in the methods that have both. The methods disagree on it if two put it in opposite orders, each by more than any stated margin, and it's otherwise too close to tell if one is within that margin. Signs are counted likewise. A percentage is null where the mean size is within the margin. Agreement between methods doesn't show that they're right.", "quantities": [{"quantity": "the vertical ionisation energy, in eV", "methods_and_checks": ["Single points in PySCF, in a triple-zeta basis with diffuse functions (quadruple zeta for CCSD(T)), on ωB97X-D3(BJ) structures, with a shared spin–orbit shift and, unless the value is vertical, zero-point energy. A member may never have been made. The check that follows covers only the members that are marked as within it. On 24 measured vertical ionisation energies of transition metals' compounds (d⁰ and d¹⁰ halides and oxides, metallocenes and two carbonyls), ωB97M-V is off by a mean of 0.22 eV (2.3%), which passes the limit of 5% that was set beforehand, as do its trends."], "members": [{"member": "RhCp", "note": "In the reference determinant of B2GP-PLYP-D3(BJ), RhCp⁺ at the neutral's structure is a mixture of spins (⟨S²⟩ is 1.07, against 0.75 for a pure doublet), which makes B2GP-PLYP-D3(BJ) less sure.", "ωB97M-V": 6.71, "PBE0-D3(BJ)": 6.72, "r²SCAN-D4": 6.65, "B2GP-PLYP-D3(BJ)": 6.77, "CCSD(T)": 6.61}, {"member": "RhCp(C2H4)", "ωB97M-V": 6.96, "PBE0-D3(BJ)": 6.87, "r²SCAN-D4": 6.81, "B2GP-PLYP-D3(BJ)": 6.99, "CCSD(T)": 7.01}, {"member": "RhCp(C2H4)2", "ωB97M-V": 7.38, "PBE0-D3(BJ)": 7.3, "r²SCAN-D4": 7.28, "B2GP-PLYP-D3(BJ)": 7.39}], "agreement": {"margin": 0.05, "all methods": {"on_each_member's_sign": {"agree": 3, "disagree": 0}, "on_each_pair's_order": {"agree": 3, "disagree": 0}}, "PBE0-D3(BJ) against ωB97M-V": {"on_each_member's_sign": {"agree": 3, "disagree": 0}, "on_each_pair's_order": {"agree": 3, "disagree": 0}, "mean_difference": -0.0533, "mean_absolute_difference_as_percent_of_the_mean_size": 0.9, "mean_absolute_difference_in_changes_between_members_as_percent_of_their_mean_size": 14.9}, "r²SCAN-D4 against ωB97M-V": {"on_each_member's_sign": {"agree": 3, "disagree": 0}, "on_each_pair's_order": {"agree": 3, "disagree": 0}, "mean_difference": -0.103, "mean_absolute_difference_as_percent_of_the_mean_size": 1.5, "mean_absolute_difference_in_changes_between_members_as_percent_of_their_mean_size": 13.4}, "B2GP-PLYP-D3(BJ) against ωB97M-V": {"on_each_member's_sign": {"agree": 3, "disagree": 0}, "on_each_pair's_order": {"agree": 3, "disagree": 0}, "mean_difference": 0.0333, "mean_absolute_difference_as_percent_of_the_mean_size": 0.5, "mean_absolute_difference_in_changes_between_members_as_percent_of_their_mean_size": 7.5}, "CCSD(T) against ωB97M-V": {"on_each_member's_sign": {"agree": 2, "disagree": 0}, "on_each_pair's_order": {"agree": 1, "disagree": 0}, "mean_difference": -0.025, "mean_absolute_difference_as_percent_of_the_mean_size": 1.1, "mean_absolute_difference_in_changes_between_members_as_percent_of_their_mean_size": 60.0}}}, {"quantity": "the adiabatic ionisation energy, in eV", "methods_and_checks": ["Single points in PySCF, in a triple-zeta basis with diffuse functions (quadruple zeta for CCSD(T)), on ωB97X-D3(BJ) structures, with a shared spin–orbit shift and, unless the value is vertical, zero-point energy. A member may never have been made. Each ion has the lowest form that any start reached. Other isomers weren't searched for, and may lie lower. The check that follows covers only the members that are marked as within it. On 23 measured adiabatic ionisation energies of transition metals' compounds (small oxides, carbonyls, Cp compounds and three monofluorides), ωB97M-V is off by a mean of 0.22 eV (2.9%), which passes the limit of 5% that was set beforehand, as do its trends."], "members": [{"member": "RhCp", "ωB97M-V": 6.57, "PBE0-D3(BJ)": 6.54, "r²SCAN-D4": 6.48, "B2GP-PLYP-D3(BJ)": 6.43, "CCSD(T)": 6.45}, {"member": "RhCp(C2H4)", "ωB97M-V": 6.59, "PBE0-D3(BJ)": 6.57, "r²SCAN-D4": 6.57, "B2GP-PLYP-D3(BJ)": 6.7, "CCSD(T)": 6.7}, {"member": "RhCp(C2H4)2", "ωB97M-V": 6.77, "PBE0-D3(BJ)": 6.83, "r²SCAN-D4": 6.84, "B2GP-PLYP-D3(BJ)": 7.02}], "agreement": {"margin": 0.05, "all methods": {"on_each_member's_sign": {"agree": 3, "disagree": 0}, "on_each_pair's_order": {"agree": 2, "disagree": 0, "too_close_to_tell": 1}}, "PBE0-D3(BJ) against ωB97M-V": {"on_each_member's_sign": {"agree": 3, "disagree": 0}, "on_each_pair's_order": {"agree": 2, "disagree": 0, "too_close_to_tell": 1}, "mean_difference": 0.00333, "mean_absolute_difference_as_percent_of_the_mean_size": 0.6, "mean_absolute_difference_in_changes_between_members_as_percent_of_their_mean_size": 45.0}, "r²SCAN-D4 against ωB97M-V": {"on_each_member's_sign": {"agree": 3, "disagree": 0}, "on_each_pair's_order": {"agree": 2, "disagree": 0, "too_close_to_tell": 1}, "mean_difference": -0.0133, "mean_absolute_difference_as_percent_of_the_mean_size": 0.9, "mean_absolute_difference_in_changes_between_members_as_percent_of_their_mean_size": 80.0}, "B2GP-PLYP-D3(BJ) against ωB97M-V": {"on_each_member's_sign": {"agree": 3, "disagree": 0}, "on_each_pair's_order": {"agree": 2, "disagree": 0, "too_close_to_tell": 1}, "mean_difference": 0.0733, "mean_absolute_difference_as_percent_of_the_mean_size": 2.5, "mean_absolute_difference_in_changes_between_members_as_percent_of_their_mean_size": 195.0}, "CCSD(T) against ωB97M-V": {"on_each_member's_sign": {"agree": 2, "disagree": 0}, "on_each_pair's_order": {"agree": 0, "disagree": 0, "too_close_to_tell": 1}, "mean_difference": -0.005, "mean_absolute_difference_as_percent_of_the_mean_size": 1.7, "mean_absolute_difference_in_changes_between_members_as_percent_of_their_mean_size": null}}}, {"quantity": "the adiabatic electron affinity, in eV", "methods_and_checks": ["Single points in PySCF, in a triple-zeta basis with diffuse functions (quadruple zeta for CCSD(T)), on ωB97X-D3(BJ) structures, with a shared spin–orbit shift and, unless the value is vertical, zero-point energy. A member may never have been made. Each ion has the lowest form that any start reached. Other isomers weren't searched for, and may lie lower. The check that follows covers only the members that are marked as within it. On 36 measured adiabatic electron affinities of transition metals' compounds (mostly oxides and carbonyls, with only two halides), ωB97M-V is off by a mean of 0.20 eV (9.8%), which passes the limit of 12% that was set beforehand, as do its trends."], "members": [{"member": "RhCp", "ωB97M-V": 0.5, "PBE0-D3(BJ)": 0.63, "r²SCAN-D4": 0.78, "B2GP-PLYP-D3(BJ)": 0.62, "CCSD(T)": 0.76}, {"member": "RhCp(C2H4)", "ωB97M-V": 1.05, "PBE0-D3(BJ)": 1.0, "r²SCAN-D4": 1.06, "B2GP-PLYP-D3(BJ)": 0.95, "CCSD(T)": 1.04}, {"member": "RhCp(C2H4)2", "note": "In ωB97M-V the anion lies above the neutral and a free electron, so it's at best metastable.", "ωB97M-V": -0.1, "PBE0-D3(BJ)": -0.12, "r²SCAN-D4": 0.0, "B2GP-PLYP-D3(BJ)": -0.21}], "agreement": {"margin": 0.05, "all methods": {"on_each_member's_sign": {"agree": 2, "disagree": 0, "too_close_to_tell": 1}, "on_each_pair's_order": {"agree": 3, "disagree": 0}}, "PBE0-D3(BJ) against ωB97M-V": {"on_each_member's_sign": {"agree": 3, "disagree": 0}, "on_each_pair's_order": {"agree": 3, "disagree": 0}, "mean_difference": 0.02, "mean_absolute_difference_as_percent_of_the_mean_size": 12.1, "mean_absolute_difference_in_changes_between_members_as_percent_of_their_mean_size": 15.7}, "r²SCAN-D4 against ωB97M-V": {"on_each_member's_sign": {"agree": 2, "disagree": 0, "too_close_to_tell": 1}, "on_each_pair's_order": {"agree": 3, "disagree": 0}, "mean_difference": 0.13, "mean_absolute_difference_as_percent_of_the_mean_size": 23.6, "mean_absolute_difference_in_changes_between_members_as_percent_of_their_mean_size": 23.5}, "B2GP-PLYP-D3(BJ) against ωB97M-V": {"on_each_member's_sign": {"agree": 3, "disagree": 0}, "on_each_pair's_order": {"agree": 3, "disagree": 0}, "mean_difference": -0.03, "mean_absolute_difference_as_percent_of_the_mean_size": 20.0, "mean_absolute_difference_in_changes_between_members_as_percent_of_their_mean_size": 20.0}, "CCSD(T) against ωB97M-V": {"on_each_member's_sign": {"agree": 2, "disagree": 0}, "on_each_pair's_order": {"agree": 1, "disagree": 0}, "mean_difference": 0.125, "mean_absolute_difference_as_percent_of_the_mean_size": 17.4, "mean_absolute_difference_in_changes_between_members_as_percent_of_their_mean_size": 49.1}}}, {"quantity": "the peak of the total cross section for ionisation by electrons, in Å²", "methods_and_checks": ["The binary-encounter-Bethe (BEB) model, on PySCF's Hartree–Fock orbitals with its threshold moved to DFT's ionisation energy, or on G₀W₀'s levels from ωB97X-D3(BJ). Both have core potentials beyond Ne. On 1 measured peak cross section of a transition metal's compound, BEB on Hartree–Fock's levels is off by 0.30 Å² (2.0%), but that is too few to judge."], "members": [{"member": "RhCp", "BEB on Hartree–Fock's levels": 17.5, "BEB on G₀W₀'s levels": 20.8}, {"member": "RhCp(C2H4)", "BEB on Hartree–Fock's levels": 21.9, "BEB on G₀W₀'s levels": 26.1}, {"member": "RhCp(C2H4)2", "BEB on Hartree–Fock's levels": 26.7, "BEB on G₀W₀'s levels": 31.8}], "agreement": {"BEB on G₀W₀'s levels against BEB on Hartree–Fock's levels": {"on_each_member's_sign": {"agree": 3, "disagree": 0}, "on_each_pair's_order": {"agree": 3, "disagree": 0}, "mean_difference": 4.2, "mean_absolute_difference_as_percent_of_the_mean_size": 19.1, "mean_absolute_difference_in_changes_between_members_as_percent_of_their_mean_size": 19.6}}}, {"quantity": "the mean static electronic polarisability, in Å³", "methods_and_checks": ["ωB97M-V without its VV10 term, in PySCF, with all electrons in x2c-TZVPPall and diffuse functions. The polarisability is the electronic part alone, from the dipole in small static fields. The check that follows covers only the members that are marked as within it. On 16 measured polarisabilities (of hydrides, halides, three metallocenes and OsO4), ωB97M-V is off by a mean of 0.31 Å³ (3.6%), which passes the limit of 6% that was set beforehand, as do its trends."], "members": [{"member": "RhCp", "ωB97M-V": 12.7}, {"member": "RhCp(C2H4)", "ωB97M-V": 16.8}, {"member": "RhCp(C2H4)2", "ωB97M-V": 20.2}]}]}